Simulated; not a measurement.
{"formula": "PtInTe", "space_group": "Pca2_1", "property": "plasma frequency and Fermi velocity", "method": {"name": "r²SCAN", "program": "The DFT code and BoltzTraP2 26.3.1", "known_error": "In our tests on 28 metals, its plasma frequencies missed the measured ones by 13% in the median and were mostly too high, most of all in the magnets Fe and FeSn, at 1.7 and 2.6 times the measured."}, "notes": ["BoltzTraP2 interpolated the bands from 2200 irreducible k-points. The sums over the Fermi surface are at 300 K, without spin–orbit coupling. The plasma frequency is Drude's, unscreened. All electrons are taken to have one mean free path λ, which isn't calculated. Correlations that make electrons heavier are left out."], "caution": "The crystal's structure or ground state is in some doubt; see the notes after the results.", "structure": {"cell": {"a": 6.737, "b": 6.259, "c": 6.703}, "sites": [["Pt", "4a", 0.0086, 0.2401, 0], ["In", "4a", 0.1516, 0.6304, 0.1417], ["Te", "4a", 0.1241, 0.1412, 0.3704]], "relaxed_in": "r²SCAN", "starting_structure": "a calculated one from the Alexandria database"}, "values": {"plasma_frequency_eV": 3.82, "rms_fermi_velocity_1e5_m_per_s": 4.74, "resistivity_times_mean_free_path_1e-16_ohm_m2": 17.2, "lowest_plasma_frequency_eV": 2.67, "highest_plasma_frequency_eV": 5.08, "resistivity_times_mean_free_path_along_best_axis_1e-16_ohm_m2": 10.4, "resistivity_times_mean_free_path_along_worst_axis_1e-16_ohm_m2": 30.5}, "ground_state": {"method": "r²SCAN", "program": "dft", "energy_above_hull_meV_per_atom": 110, "magnetic_order": "none"}, "notes_on_the_results": {"notes": ["The plasma frequency is 5.08 eV along b, 3.29 along c and 2.67 along a, with a root mean square of 3.82. On their own k-mesh, these sums have 0.59 states per eV and atom at the Fermi level.", "The resistivity times λ is 10.4 × 10⁻¹⁶ Ω m² along b, 22.3 along c and 30.5 along a, with a harmonic mean of 17.2.", "The remaining notes are on the crystal's structure and ground state.", "The crystal lies 110 meV per atom above another structure of this formula, one built by analogy in space group Pbca."]}, "run_times": {"this_property": ["r²SCAN single point with band energies, 10 runs (12 atoms, 160 k-points): from 20 s (bands at 54 k-points) to 1.8 min (bands at 1,100 k-points) on 16 vCPUs (Intel Xeon), summing to 9.7 min.", "BoltzTraP2, band interpolation and Boltzmann transport, 5 runs (12 atoms, 5 bands): from 3 s (54 irreducible k-points) to 28 s (2,200 irreducible k-points) on 4 vCPUs (AMD EPYC), summing to 45 s.", "Together these used 2.6 vCPU-hours."]}}